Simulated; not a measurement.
{"formula": "SrCo2(AsO4)2", "space_group": "P-1", "property": "electronic permittivity and Born charges", "method": {"name": "HSE06 perturbation theory, with the ions held, on the structure from r²SCAN+U (U = 2.3 eV on Co), in its magnetic order", "program": "dft", "known_error": "In our tests of HSE06 on 15 magnetic insulators, beside four in which it gave no value or didn't finish, the electronic permittivity was typically 6% from the measured one, and no crystal's mean error was much over 10%, except in two compounds of Eu, whose values were 20 and 51% too high."}, "notes": ["The indices and the reflectance, at normal incidence, hold well below the gap and above the vibrations, and the polarisability is by Clausius and Mossotti's relation. A single permittivity is a mean over directions, and the single index and the reflectance follow from the mean electronic permittivity. The principal indices are listed lowest first, and the birefringence is their spread.", "Tensors have x along a and y in the plane of a and b, and a Born tensor is that of the atom at its site's listed position, with a row for each direction of the field. An element's sites are numbered in the structure's order.", "The structure's stability wasn't tested in HSE06.", "The remaining notes are on the crystal's structure and ground state.", "In our tests on oxides, the gap in r²SCAN with a U missed measured ones by 0.5 eV on average, and was about as often too wide as too narrow.", "r²SCAN+U can choose the wrong magnetic order, or give one to a crystal that really has none."], "caution": "Some of these results are doubtful; see the notes after them.", "structure": {"cell": {"a": 5.676, "b": 7.008, "c": 9.482, "alpha": 106.72, "beta": 106.86, "gamma": 98.77}, "sites": [["Sr", "2i", 0.1946, 0.2433, 0.4495], ["Co", "2i", 0.0835, 0.8011, 0.9427], ["Co", "2i", 0.3322, 0.2411, 0.8515], ["As", "2i", 0.1585, 0.6815, 0.2605], ["As", "2i", 0.4566, 0.7766, 0.7972], ["O", "2i", 0.0397, 0.319, 0.9148], ["O", "2i", 0.0526, 0.8416, 0.3841], ["O", "2i", 0.1009, 0.4418, 0.2642], ["O", "2i", 0.2487, 0.9309, 0.8078], ["O", "2i", 0.2383, 0.0757, 0.1341], ["O", "2i", 0.3802, 0.6282, 0.6108], ["O", "2i", 0.4134, 0.657, 0.9252], ["O", "2i", 0.4721, 0.7703, 0.2956]], "relaxed_in": "r²SCAN+U (U = 2.3 eV on Co)", "starting_structure": "a calculated one from the Materials Project"}, "values": {"electronic_permittivity": 3.22, "refractive_index": 1.79, "principal_refractive_indices": [1.772, 1.781, 1.83], "birefringence": 0.058, "reflectance_below_the_gap": 0.081, "electronic_polarisability_Å3_per_formula_unit": 17.0, "electronic_permittivity_tensor": [[3.34, 0.02, -0.03], [0.02, 3.17, 0], [-0.03, 0, 3.15]], "born_charges_e": [{"site": "Sr", "mean": 2.69, "tensor": [[2.4, 0.14, 0.08], [0.14, 2.62, -0.2], [-0.07, -0.02, 3.03]]}, {"site": "Co1", "mean": 2.17, "tensor": [[2.26, 0.08, -0.05], [0.2, 2.13, 0.42], [-0.17, -0.03, 2.13]]}, {"site": "Co2", "mean": 2.25, "tensor": [[2.55, -0.16, -0.22], [-0.09, 2.22, -0.17], [0.14, -0.05, 1.96]]}, {"site": "As1", "mean": 3.48, "tensor": [[3.69, -0.05, 0.13], [-0.19, 3.7, -0.18], [-0.01, 0.09, 3.06]]}, {"site": "As2", "mean": 3.42, "tensor": [[3.79, 0.15, -0.11], [0.03, 3.11, 0.06], [-0.12, 0.05, 3.36]]}, {"site": "O1", "mean": -1.72, "tensor": [[-1.83, 0.05, 0.03], [0.04, -1.5, 0.5], [-0.09, 0.45, -1.83]]}, {"site": "O2", "mean": -1.8, "tensor": [[-1.91, 0.17, 0.26], [0.19, -1.6, -0.04], [0.4, -0.23, -1.87]]}, {"site": "O3", "mean": -1.78, "tensor": [[-1.26, -0.06, -0.11], [-0.06, -2.56, -0.17], [-0.06, -0.1, -1.54]]}, {"site": "O4", "mean": -1.79, "tensor": [[-1.99, 0.26, 0.11], [0.31, -2.09, -0.07], [0.06, 0, -1.3]]}, {"site": "O5", "mean": -1.77, "tensor": [[-2.13, -0.25, -0.41], [-0.13, -1.6, -0.41], [-0.29, -0.28, -1.57]]}, {"site": "O6", "mean": -1.67, "tensor": [[-1.44, -0.05, 0.15], [-0.03, -1.39, -0.36], [0.18, -0.36, -2.19]]}, {"site": "O7", "mean": -1.7, "tensor": [[-1.57, 0.02, 0.08], [-0.11, -1.72, 0.4], [0, 0.35, -1.8]]}, {"site": "O8", "mean": -1.78, "tensor": [[-2.57, -0.29, 0.04], [-0.3, -1.33, 0.23], [0.02, 0.13, -1.44]]}]}, "ground_state": {"method": "r²SCAN+U", "program": "dft", "energy_above_hull_meV_per_atom": 0, "magnetic_order": "antiferromagnetic"}, "notes_on_the_results": {"notes": ["The field's k-mesh was a little too coarse. So HSE06's response is corrected by half of the change that PBEsol+U shows from that mesh to a converged one, since HSE06's electronic permittivity changed by about that share in our tests. Uncorrected, the mean electronic permittivity is 3.21."]}, "run_times": {"this_property": ["HSE06 single point (52 atoms, 6 k-points, spin-polarised): 27 min on 16 vCPUs (AMD EPYC).", "HSE06 DFPT permittivity and Born charges with their ground state (52 atoms, 6 k-points, spin-polarised): 3.9 h on 32 vCPUs (AMD EPYC).", "PBEsol+U single point, 3 runs (52 atoms, spin-polarised): from 29 s (18 k-points) to 59 s (72 k-points) on 16 vCPUs (AMD EPYC), summing to 2.1 min.", "PBEsol+U search for the lowest filling of the orbitals (52 atoms, 6 k-points, spin-polarised, light settings): 3.1 min on 16 vCPUs (AMD EPYC).", "PBEsol+U single point with band energies, 2 runs (52 atoms, 72 k-points, spin-polarised): 77 s (bands at 29 k-points) and 2.3 min (bands at 76 k-points) on 16 vCPUs (AMD EPYC).", "PBEsol+U DFPT permittivity and Born charges with their ground state (52 atoms, 6 k-points, spin-polarised): 18 min on 16 vCPUs (AMD EPYC).", "PBEsol+U DFPT permittivity and Born charges with their ground state (52 atoms, 24 k-points, 32-point k-mesh for the field's response in a reduced basis, spin-polarised): 18 min on 32 vCPUs (AMD EPYC).", "Together these used 148 vCPU-hours."]}}